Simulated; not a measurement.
{"formula": "Sr8Ca", "space_group": "I4/mmm", "property": "magnetic moments under pressure", "method": {"name": "r²SCAN, from cells of slightly less and more volume with the shape and atoms relaxed, at 0 K", "program": "dft", "known_error": "In our tests of r²SCAN on three strongly magnetic metals, the net moment's fall with pressure was within 12% of the measured one in two of them, but three times too small in YFe₂, and in 29 crystals whose d ln m/d ln V was 1 or more, another meta-GGA found no magnetic order in half, and typically differed by a factor of two in the rest."}, "caution": "Some of these results are doubtful; see the notes after them.", "values": {"log_moment_slope_with_log_volume": null, "hydrostatic_bulk_modulus_GPa": 11.5}, "structure": {"cell": {"a": 12.878, "c": 6.01}, "sites": [["Sr", "8h", 0.336, 0.336, 0], ["Sr", "8i", 0.3305, 0, 0], ["Ca", "2a", 0, 0, 0]], "relaxed_in": "r²SCAN", "starting_structure": "a calculated one from the Alexandria database"}, "ground_state": {"method": "r²SCAN", "program": "dft", "energy_above_hull_meV_per_atom": 10, "magnetic_order": "ferromagnetic", "kind_of_order_is_decided_in_this_method": false}, "notes_on_the_results": {"notes": ["With 2% less and more volume (steps of 0.02 in ln V), and the shape and atoms relaxed, in the same magnetic order, the pressure changes by +0.22 and −0.24 GPa, which is a bulk modulus of 11.5 GPa. Each 1% of volume changes a by 0.36% and c by 0.27%.", "The integral of the spin density's size, which is 0.26 μB per atom, changes by −13.83% when squeezed and by +2.97% when stretched. Those make no single slope, as where the spin state changes. The squeezed side alone gives a d ln m/d ln V of 6.92 and the stretched side 1.49, and neither counts as a result.", "Its elastic constants didn't settle whether the structure is mechanically stable, and these results are for it with its symmetry kept.", "The remaining notes are on the crystal's structure and ground state.", "The magnetic order is undecided, since a rougher run with opposed spins, which are slight within the atomic spheres, ended near or below parallel spins and wasn't followed up. DFT often gives a metal weak moments that the real one lacks, so this one's may not be real."]}, "run_times": {"this_property": ["r²SCAN relaxation in a fixed cell, 5 runs (9 atoms, 180 k-points, spin-polarised): from 22 s (1 step) to 70 s (2 steps) on 16 vCPUs, summing to 3.1 min."]}}